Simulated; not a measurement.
{"formula": "La4YIn", "space_group": "P2_1/m", "property": "Bader charges", "method": {"name": "r²SCAN, with Bader's analysis of the density", "program": "our DFT code", "known_error": "In our tests on over 100 crystals, our DFT code's and VASP's mean charges of an element differed by 0.01 e in the median, and by about 0.3 e at most, in perchlorates, where our DFT code's match a calculation with all the electrons."}, "notes": ["Sites are numbered by element in the order of the structure's list, and are given only where an element's atoms differ by 0.05 e or more.", "A Bader charge is not an oxidation state: in a salt it's usually smaller, and in an alloy it also counts how the atoms share the space.", "Our own script averages the atoms' charges, and gives any maximum of the density on a bond between two like atoms of a non-metal or metalloid to those atoms.", "Electrons between the atoms, as in an electride, count as an atom's unless the density has a maximum there."], "caution": "The crystal's structure or ground state is in some doubt; see the notes after the results.", "values": {"mean_charges_e": {"La": 0.28, "Y": 0.67, "In": -1.8}, "charges_of_unlike_sites_e": {"La1": 0.22, "La2": 0.06, "La3": 0.43}, "mean_basin_volumes_Å3": {"La": 33.0, "Y": 26.8, "In": 41.8}}, "structure": {"cell": {"a": 6.36, "b": 7.134, "c": 9.18, "beta": 105.53}, "sites": [["La", "2a", 0, 0, 0], ["La", "2e", 0.4647, 0.25, 0.0073], ["La", "4f", 0.2129, 0.5018, 0.6503], ["Y", "2e", 0.6933, 0.25, 0.6664], ["In", "2e", 0.2854, 0.25, 0.3434]], "relaxed_in": "r²SCAN", "starting_structure": "a calculated one from the Alexandria database"}, "ground_state": {"method": "r²SCAN", "program": "our DFT code", "energy_above_hull_meV_per_atom": 54, "magnetic_order": "ferromagnetic", "kind_of_order_is_decided_in_this_method": false}, "notes_on_the_results": {"notes": ["The remaining notes are on the crystal's structure and ground state.", "The magnetic order is undecided, since the lowest states are too close to rank with confidence. DFT often gives a metal weak moments that the real one lacks, so this one's may not be real."]}, "run_times": {"this_property": ["Our DFT code, r²SCAN single point with Bader charges, 2 runs (12 atoms, 224 k-points, spin-polarised): 93 s to 2.1 min each on 16 vCPUs (AMD EPYC)."]}}